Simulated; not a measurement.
{"formula": "ZnGaAsS", "space_group": "R3m", "property": "Pockels effect", "method": {"name": "r²SCAN perturbation theory for χ⁽²⁾, the Raman tensors, the Born charges and the vibrations at Γ, in a clamped cell at 0 K and at low optical frequency", "program": "The DFT code, with our own scripts for combining those by Veithen, Gonze and Ghosez's formula", "known_error": "In our tests on three crystals whose gaps in r²SCAN are under 1.5 eV, CdSe's r was 0.9 times the measured one, GaAs's 1.4 times, and CuCl's had the wrong sign."}, "notes": ["r is in Voigt's notation, with x along a and z along c. Symmetry gives the entries that aren't listed, and all change sign in the inverted crystal.", "Each largest value is over all polarisations of the light and directions of the field. The field's sense, which isn't given, is the one that makes r positive, and its parts' signs follow that.", "A field E changes the refractive index n by −n³rE/2.", "The remaining notes are on the crystal's structure and ground state.", "The gap in r²SCAN is typically 20 to 30% too narrow, by our tests."], "values": {"largest_r_pm_per_V": 2.25, "largest_n3r_pm_per_V": 46.1, "largest_n3r_over_the_permittivity_along_the_field_pm_per_V": 4.32, "of_the_largest_r": {"light_polarised": "along c", "field": "along c", "electrons_part_pm_per_V": 2.92, "ions_part_pm_per_V": -0.67, "clamped_permittivity_along_the_field": 10.7, "vibrations_that_give_most": [{"frequency_cm-1": 308, "part_pm_per_V": -0.35, "kinetic_energy": "79% on S and 19% on Ga"}, {"frequency_cm-1": 202, "part_pm_per_V": -0.3, "kinetic_energy": "56% on Zn and 37% on Ga"}]}, "r_pm_per_V": {"r33": 2.25, "r22": -1.35, "r51": -0.99, "r13": -0.92}, "electrons_parts_pm_per_V": {"r33": 2.92, "r22": -1.61, "r51": -0.93, "r13": -0.85}, "ions_parts_pm_per_V": {"r33": -0.67, "r22": 0.26, "r51": -0.06, "r13": -0.07}, "refractive_indices_for_light_polarised": {"across c": 2.862, "along c": 2.737}}, "structure": {"cell": {"a": 3.922, "c": 19.163}, "sites": [["Zn", "3a", 0, 0, 0], ["Ga", "3a", 0, 0, 0.4974], ["As", "3a", 0, 0, 0.8732], ["S", "3a", 0, 0, 0.3748]], "relaxed_in": "r²SCAN", "starting_structure": "a calculated one, made by putting other elements into a structure from the Materials Project or the Crystallography Open Database and relaxing it with the learned potential PET-OMat"}, "ground_state": {"method": "r²SCAN", "program": "dft", "energy_above_hull_meV_per_atom": 40, "magnetic_order": "none"}, "notes_on_the_results": {"notes": ["The electrons' response keeps r²SCAN's own gap, which is about 1.5 eV on its k-mesh, though a mesh can miss the band edges. The cell is clamped, as above its acoustic resonances, so the part that a piezoelectric strain adds is left out.", "The product n³r is largest for about the same light and field as r.", "The ratio of n³r to the clamped permittivity along the field is largest for about the same light and field as r."]}, "run_times": {"this_property": ["r²SCAN DFPT Raman tensors and χ⁽²⁾ with their ground state (4 atoms, 6×6×6 k-mesh, 12×12×12 k-mesh for the density and further k-points of its own for the field's response): 3.4 min on 16 vCPUs (AMD EPYC).", "r²SCAN DFPT Γ-point phonons, permittivity and Born charges with their ground state (4 atoms, 256 k-points, 864-point k-mesh for the density and further k-points of its own for the field's response): 91 s on 4 vCPUs (AMD EPYC).", "Together these used 61 vCPU-minutes."]}}